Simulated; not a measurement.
{"formula": "Al8SbAs7", "space_group": "F-43m", "property": "a dopant's or impurity's charge states, levels and formation energy", "of": {"defect": "B on Al's site", "site": ["Al", "16e", 0.13, 0.13, 0.13]}, "series": ["Guests on Al's site in Al8SbAs7 (F-43m)", "B on Al's site in different crystals"], "results": {"r²SCAN": {"method": {"name": "r²SCAN supercell at one k-point, searched from several starting structures in PBEsol, corrected for its size, and set against HSE06's band edges, with the energies of the states that are stable or nearly so from a larger supercell of 128 atoms at four k-points", "program": "VASP 6.6.1 for the supercells and the alignment of the band edges, and our DFT code for the host's permittivities, gap in HSE06 and competing phases, with our own scripts for the search, the relaxations and the size correction", "known_error": "As it's run here, against 16 measured levels of s and p elements on a site (12 in Si or Ge), this method was 0.09 eV off on average, or 7% of the gap (34% at worst), where guessing mid-gap is 31% off. That passed our mark. It gave no value for 2 more. The tests of the method as it's run here weren't blind: the calculation, and our rules for which values count, were refined after results on those cases had been seen, though nothing was fitted to them. Formation energies were checked only for 8 interstitial 3d metals in Si, and were 0.43 eV (16%) from measured ones on average, and mostly too low.", "formation_energies": "They are VASP's, all raised by 0.01 eV, which is our DFT code's difference from it on single points at a charge of 0, each with its own elements. That is because VASP's PAW files here are lighter."}, "values": {"host_band_gap_in_HSE06_eV": 1.65, "stable_charges": [0], "transition_levels": [], "formation_energy_with_fermi_level_at_valence_band_top_eV": {"0": 1.52}, "formation_energy_with_fermi_level_in_mid_gap_eV": 1.52, "growth_for_these_energies": {"favours_the_defect": "most", "chemical_potentials_from_elements_at_0_K_eV": {"B": -0.12, "Al": -0.54}, "in_equilibrium_with": ["the phases into which the crystal would decompose, in its place", "elemental Sb", "solid B₆As from the Materials Project", "solid AlSb from the Materials Project", "solid AlAs from the Materials Project"]}}, "bader_charges": {"method": "Bader's partition of r²SCAN's density in our DFT code, on VASP's structures and spins, in units of e. They are usually much smaller than formal charges.", "by_the_cell's_charge": {"0": {"guest": 0.13, "atom_that_it_replaces": 2.07, "nearest_neighbours": [{"element": "Sb", "count": 1, "mean_charge": -1.36, "in_the_perfect_crystal": -1.96}, {"element": "As", "count": 3, "mean_charge": -1.58, "in_the_perfect_crystal": -2.09}]}}}, "second_code": {"method": "Our DFT code repeated the stable states in r²SCAN as single points on VASP's structures and spins, with its own PAW files and its own energies of the elements. It then searched each for a lower electronic state, with the spin free and the atoms held. The structures, the band edges, any change in a larger supercell and any hydrogen-like estimate are taken from the first calculation, so those aren't checked.", "formation_energy_from_the_elements_in_mid_gap": {"VASP_eV": 1.93, "dft_eV": 1.94, "difference_as_percent": 0.6}, "search_by_charge": {"0": "It found no state more than 0.05 eV lower."}}}, "HSE06": {"method": {"name": "HSE06 supercell at one k-point, with the atoms relaxed from where r²SCAN left them after a search in PBEsol, and corrected for its size, with r²SCAN's changes of energy in a larger supercell of 128 atoms at four k-points", "program": "Our DFT code, after the semilocal runs in VASP 6.6.1, with our own scripts for the search, the relaxations and the size correction", "known_error": "As it's run here, against 18 measured levels of s and p elements on a site (13 in Si or Ge), this method was 0.08 eV off on average, or 9% of the gap (36% at worst), and mostly too high, where guessing mid-gap is 32% off. That passed our mark. The tests of the method as it's run here weren't blind: the calculation, and our rules for which values count, were refined after results on those cases had been seen, though nothing was fitted to them."}, "values": {"host_band_gap_eV": 1.66, "stable_charges": [0], "transition_levels": []}}, "DD-RSH-CAM": {"method": {"name": "DD-RSH-CAM supercell at one k-point, with the atoms relaxed from where r²SCAN left them after a search in PBEsol, and corrected for its size, with r²SCAN's changes of energy in a larger supercell of 128 atoms at four k-points", "program": "Our DFT code, after the semilocal runs in VASP 6.6.1, with our own scripts for the search, the relaxations and the size correction", "known_error": "As it's run here, against 16 measured levels of s and p elements on a site (13 in Si or Ge), this method was 0.10 eV off on average, or 10% of the gap (42% at worst), and mostly too high, where guessing mid-gap is 31% off. That passed our mark. It gave no value for 2 more. The tests of the method as it's run here weren't blind: the calculation, and our rules for which values count, were refined after results on those cases had been seen, though nothing was fitted to them."}, "values": {"host_band_gap_eV": 1.78, "stable_charges": [0], "transition_levels": []}}}, "agreement": "The functionals r²SCAN, HSE06 and DD-RSH-CAM agree that this defect stays neutral, with no donor or acceptor level. These results aren't independent: the hybrids start from r²SCAN's structures and spins, or from each other's, and try no other charge, and r²SCAN takes HSE06's band edges.", "formation_energy_from_the_elements_in_mid_gap": {"about": "The guest comes from its element at 0 K, and any atom that it replaces returns to its own, so no compound limits their chemical potentials. The Fermi level is in the middle of HSE06's gap, and each method has its own lowest charge there. The elements have r²SCAN's structures and magnetic orders in each method, but for weak moments and moves worth under 0.05 eV, and any change that r²SCAN found in a larger supercell is added in each. Unless it's noted otherwise, the r²SCAN and rev-vdW-DF2 values are VASP's, shifted by our DFT code's difference from it on single points in r²SCAN. The HSE06 value comes from the same code and supercells as its levels, with no dispersion forces. The rev-vdW-DF2 value comes from single points in VASP on r²SCAN's structures and spins, at each charge within 0.5 eV of the lowest in r²SCAN. HSE06's and rev-vdW-DF2's formation energies haven't been checked against measurements.", "r²SCAN": {"program": "VASP, shifted towards our DFT code", "charge": 0, "energy_eV": 1.94}, "HSE06": {"program": "our DFT code", "charge": 0, "energy_eV": 1.93, "by_charge_with_fermi_level_at_valence_band_top_eV": {"0": 1.93}}, "rev-vdW-DF2": {"program": "VASP, shifted towards our DFT code", "charge": 0, "energy_eV": 1.63}, "agreement": {"on_the_sign": "they agree", "spread_eV": 0.31, "spread_as_percent_of_the_mean_size": 17}}, "explaining_quantities": {"about": "These are for the first supercell, and the charges that came out stable, except those whose energy is only an estimate. Each functional relaxes from the last one's structure, and stops once it's predicted to gain under 8 meV more (16 in r²SCAN, after its first step), so distances may be a few hundredths of an Å off its own minimum, or still the last one's. One k-point can split bonds that should be equal, by as much as 6% for a soft centre in a narrow gap, and so a splitting of that size doesn't show a real distortion. A guest's move off its site may be false too. Orbitals are Kohn–Sham ones at the supercell's one k-point, which misses the band edges, and count from that functional's own valence-band top with no correction for the cell's charge, so they aren't transition levels. The nearest atoms needn't all be bonded.", "host_band_edges_on_r²SCAN's_structure_with_the_mean_potentials_aligned": {"r²SCAN": {"valence_band_top_eV": 0.0, "conduction_band_bottom_eV": 1.37}, "HSE06": {"valence_band_top_eV": -0.25, "conduction_band_bottom_eV": 1.4}}, "host_static_permittivity_in_r²SCAN_principal_values": [10.5, 10.5, 10.5], "r²SCAN": {"moments_and_shares": "within VASP's atomic spheres", "nearest_atoms_of_the_replaced_atom_Å": {"As": [2.46, 2.46, 2.46], "Sb": [2.59]}, "by_charge": {"0": {"nearest_atoms_Å": {"As": [2.17, 2.17, 2.17], "Sb": [2.31]}, "guest_off_its_site_Å": 0.03, "largest_move_of_a_host_atom_Å": 0.3, "the_cell's_moment_μB": 0, "highest_filled_orbital": {"eV": -0.14, "percent_on_the_guest": 1}, "lowest_empty_orbital": {"eV": 1.87, "percent_on_the_guest": 3}}}}, "HSE06": {"moments_and_shares": "Hirshfeld's and Voronoi's, in our DFT code", "nearest_atoms_of_the_replaced_atom_Å": {"As": [2.46, 2.46, 2.46], "Sb": [2.58]}, "by_charge": {"0": {"nearest_atoms_Å": {"As": [2.17, 2.17, 2.17], "Sb": [2.3]}, "guest_off_its_site_Å": 0.03, "largest_move_of_a_host_atom_Å": 0.31, "the_cell's_moment_μB": 0, "highest_filled_orbital": {"eV": -0.14, "percent_on_the_guest": 1}, "lowest_empty_orbital": {"eV": 2.16, "percent_on_the_guest": 1}}}}, "DD-RSH-CAM": {"moments_and_shares": "Hirshfeld's and Voronoi's, in our DFT code", "nearest_atoms_of_the_replaced_atom_Å": {"As": [2.46, 2.46, 2.46], "Sb": [2.58]}, "by_charge": {"0": {"nearest_atoms_Å": {"As": [2.17, 2.17, 2.17], "Sb": [2.3]}, "guest_off_its_site_Å": 0.02, "largest_move_of_a_host_atom_Å": 0.31, "the_cell's_moment_μB": 0, "highest_filled_orbital": {"eV": -0.16, "percent_on_the_guest": 1}, "lowest_empty_orbital": {"eV": 2.29, "percent_on_the_guest": 1}}}}}, "structure": {"host": {"relaxed_in": "r²SCAN", "relaxed_by": "our DFT code", "cell": {"a": 11.485}, "sites": [["Al", "16e", 0.13, 0.13, 0.13], ["Al", "16e", 0.6246, 0.6246, 0.6246], ["Sb", "4a", 0, 0, 0], ["As", "4b", 0.5, 0.5, 0.5], ["As", "24g", 0.5005, 0.25, 0.25]], "starting_structure": "an ordered model of a disordered alloy, made by putting other elements into a structure from the Materials Project or the Crystallography Open Database and relaxing it with the learned potential PET-OMat"}, "defect_in_r²SCAN": {"supercell_vectors_Å": [[0.0, 11.485, 0.0], [-11.485, 0.0, 0.0], [0.0, 0.0, 11.485]], "the_16_nearest_atoms_from_the_guest_by_charge_Å": {"0": [["As", 1.24, -1.29, 1.22], ["As", -1.3, 1.24, 1.22], ["As", 1.23, 1.23, -1.3], ["Sb", -1.33, -1.33, -1.34], ["Al", 0.04, 2.72, 2.71], ["Al", 2.72, 0.04, 2.71], ["Al", 2.72, 2.72, 0.02], ["Al", -0.05, -2.85, 2.77], ["Al", -2.85, -0.05, 2.77], ["Al", 2.78, -2.85, -0.07], ["Al", -2.85, 2.78, -0.07], ["Al", -0.06, 2.78, -2.86], ["Al", 2.78, -0.06, -2.86], ["Al", -2.93, -2.93, 0.0], ["Al", -2.93, 0.01, -2.94], ["Al", 0.01, -2.93, -2.94]]}}}, "notes": {"on all the methods": ["Charges from +2 to −2 were calculated, in a supercell of 64 atoms whose images lie 11.5 Å apart. There, at one mean-value k-point, away from Γ, VASP relaxed 42 defect structures with PBEsol, and then, with r²SCAN, the best at each charge that the defect held. A relaxation stops, often at its first step in the second functional, once it is predicted to gain under 4 meV more in the first or 8 meV in the second (16 after its first step), and that gain is counted. One that runs out of steps may have up to 50 meV left. The size correction (after Kumagai and Oba) uses a static permittivity of 10.5. Of the structures in PBEsol, 4 began from random distortions on the reported site, at a charge of 0. Where PBEsol left other forms near the best there, the lowest few were relaxed in r²SCAN too. That stage found no clearly lower state that is counted. Each of two sites of Al had its own search through the charges. The numbers here are for the site Al1, on which the defect costs least in r²SCAN, to within 0.1 eV, in mid-gap.", "The levels on the other site are only for information, and are from r²SCAN's energies in the first supercell, counted from HSE06's valence-band top. On Al2 it costs 0.67 eV more in mid-gap, and has no level in the gap.", "An electron that might trap itself beside it wasn't sought.", "Only the nearest neighbours are listed, so longer bonds may be left out.", "An element's sites are numbered in the order in which the structure lists them.", "Every value leaves out spin–orbit coupling, which in r²SCAN narrows the host's gap by 0.13 eV (9%).", "The host was relaxed with its symmetry kept. On a coarser k-mesh that both codes took, VASP's gap with the supercell's PAW files differs from our DFT code's in HSE06 by +0.020 eV (+1.2%), and in DD-RSH-CAM by +0.085 eV (+4.8%). The conduction-band bottom is set by our DFT code's gap, so depths below it from VASP's cells would change by as much against VASP's own.", "DD-RSH-CAM's share of exact exchange comes from the electronic permittivity in r²SCAN, and wasn't made self-consistent. Fitted to the screening in the random-phase approximation on r²SCAN's bands, its inverse range is 1.18 Å⁻¹.", "The search can still miss a lower structure. In 91 settled defects of a random sample, twelve further random starting structures at each charge that they held lowered the least energy at some Fermi level by over 0.1 eV in 11, in r²SCAN's first supercell. The median of those falls was 0.4 eV (17% of the gap), and the largest 1.9 eV. Counting unstable charges too, 27 of 424 states fell by over 0.1 eV. This record's values include no such further random structures.", "To scale any error here, 0.1 eV is 6% of this crystal's gap in HSE06. The tests and other runs of ours that the methods' notes cite mostly used earlier builds of the programs."], "on r²SCAN": ["Aligned by the mean electrostatic potential, HSE06's valence-band top lies 0.25 eV below r²SCAN's, and its conduction-band bottom 0.03 eV above r²SCAN's, whose gap is 1.37 eV with the supercell's settings. Unless it is said below, a deep level stays put while those edges move, so its depth changes by that edge's shift.", "With r²SCAN, VASP also relaxed the states that are stable or nearly so in a larger supercell, of 128 atoms whose images lie 16.2 Å apart, and corrected them likewise. That changed their energies by 0.00 eV at 0. In that cell they and the perfect crystal were last relaxed with four k-points in place of one, which by itself changed their energies by up to 0.01 eV. The results include those changes, while the structures are the first cell's. Any other charge takes the change of the nearest one that was repeated. Counting from the valence-band top, the first cell alone gave no level in the gap.", "The defect is neutral at every Fermi level, with no level in the gap.", "At a charge of 0, it has 3 As at 2.17 Å and 1 Sb at 2.31 Å, where Al had 3 As at 2.46 Å and 1 Sb at 2.59 Å.", "These energies put the crystal 20 meV per atom above its competing phases of other formulas, which is within the functional's error, so it is taken as level with them, which narrows the chemical potentials' range or fixes them.", "With the Fermi level at the valence-band top, the formation energy is 6.50 eV at a charge of −2. By these runs that charge is never stable, and in a larger cell the defect may not keep it.", "The chemical potentials rest on energies at 0 K in r²SCAN, by our DFT code, of the elements, the host and any competing phases, each relaxed within its symmetry and searched for lower magnetic states in small cells. Those phases were picked from lists of known and predicted crystals by earlier calculations and learned potentials' estimates, so one may have been missed. Unmeasured cells that seem to be only the host with a little of the guest weren't counted."], "on HSE06": ["Our DFT code then relaxed the perfect cell and two of the defect's structures in HSE06, on the same lattice. The perfect cell's atoms moved by up to 0.01 Å, which gained 0.00 eV, and the defect's structures were given the same moves beforehand. The valence-band top and the gap of 1.66 eV are HSE06's by our DFT code for the crystal's own cell, whose atoms were relaxed likewise, but on a k-mesh and with its symmetry kept. That widened the gap by 0.01 eV.", "At each structure's end our DFT code searched for a lower electronic state, with the net spin free. The atoms were held in that search, so it can miss a state that is lower only once they have moved. For the states that count it found none more than 0.03 eV lower.", "With r²SCAN, VASP also relaxed the states that are stable or nearly so in a larger supercell, of 128 atoms whose images lie 16.2 Å apart, and corrected them likewise. That changed their energies by 0.00 eV at 0. In that cell they and the perfect crystal were last relaxed with four k-points in place of one, which by itself changed their energies by up to 0.01 eV. HSE06 wasn't run in that cell, and its energies at those charges are given the same changes. Any other charge takes the change of the nearest one that was repeated.", "The defect is neutral at every Fermi level, with no level found in the gap. No positive state was found to be stable in the gap. No negative state was found to be stable in the gap.", "Counting from the valence-band top, the study from r²SCAN's energies, in HSE06's gap of 1.65 eV on r²SCAN's structure, has no level in the gap.", "At a charge of 0, it has 3 As at 2.17 Å and 1 Sb at 2.30 Å, where Al had 3 As at 2.46 Å and 1 Sb at 2.58 Å.", "The defect's own relaxation in HSE06 gained 0.01 eV at 0 and 0.08 eV at −2."], "on DD-RSH-CAM": ["Our DFT code then relaxed the perfect cell and two of the defect's structures in DD-RSH-CAM, on the same lattice. The perfect cell's atoms moved by up to 0.01 Å, which gained 0.00 eV, and the defect's structures were given the same moves beforehand. The valence-band top and the gap of 1.78 eV are DD-RSH-CAM's by our DFT code for the crystal's own cell, whose atoms were relaxed likewise, but on a k-mesh and with its symmetry kept. That hardly changed the gap. DD-RSH-CAM's share of exact exchange falls from 100% at short range to 12% at long range, which is the inverse of the crystal's electronic permittivity, and is half way between at 0.4 Å.", "At each structure's end our DFT code searched for a lower electronic state, with the net spin free. The atoms were held in that search, so it can miss a state that is lower only once they have moved. For the states that count it found none more than 0.03 eV lower.", "With r²SCAN, VASP also relaxed the states that are stable or nearly so in a larger supercell, of 128 atoms whose images lie 16.2 Å apart, and corrected them likewise. That changed their energies by 0.00 eV at 0. In that cell they and the perfect crystal were last relaxed with four k-points in place of one, which by itself changed their energies by up to 0.01 eV. DD-RSH-CAM wasn't run in that cell, and its energies at those charges are given the same changes. Any other charge takes the change of the nearest one that was repeated.", "The defect is neutral at every Fermi level, with no level found in the gap. No positive state was found to be stable in the gap. No negative state was found to be stable in the gap.", "Counting from the valence-band top, the study from r²SCAN's energies, in HSE06's gap of 1.7 eV, has no level in the gap.", "At a charge of 0, it has 3 As at 2.17 Å and 1 Sb at 2.30 Å, where Al had 3 As at 2.46 Å and 1 Sb at 2.58 Å.", "The defect's own relaxation in DD-RSH-CAM gained 0.02 eV at 0 and 0.09 eV at −2."]}, "run_times": ["HSE06 single point, with a search for lower states, in our DFT code (64 atoms): 132 s on 8 vCPUs (AMD EPYC).", "HSE06 relaxation, with a search for lower states, in our DFT code, 3 runs (64 atoms): 136 to 535 s each on 8 vCPUs (AMD EPYC, Intel Xeon).", "HSE06 band edges of the host in our DFT code (16 atoms): 17 s on 16 vCPUs (AMD EPYC).", "HSE06 relaxation of the host's own cell in our DFT code (16 atoms): 30 s on 8 vCPUs (AMD EPYC).", "HSE06 band edges of the host in our DFT code (16 atoms): 30 s on 8 vCPUs (AMD EPYC).", "DD-RSH-CAM single point, with a search for lower states, in our DFT code (64 atoms): 260 s on 8 vCPUs (AMD EPYC).", "DD-RSH-CAM relaxation, with a search for lower states, in our DFT code, 3 runs (64 atoms): 182 to 417 s each on 8 vCPUs (AMD EPYC).", "DD-RSH-CAM band edges of the host in our DFT code (16 atoms): 21 s on 16 vCPUs (AMD EPYC).", "DD-RSH-CAM relaxation of the host's own cell in our DFT code (16 atoms): 45 s on 8 vCPUs (AMD EPYC).", "HSE06 single point of a reference in our DFT code, 2 runs (1 to 12 atoms): 11 to 18 s each on 8 vCPUs (AMD EPYC).", "r²SCAN single point, with a search for lower states, in our DFT code, 2 runs (64 atoms): 60 to 72 s each on 8 vCPUs (Intel Xeon).", "r²SCAN single point of a reference in our DFT code, 2 runs (1 to 12 atoms): 2 to 3 s each on 8 vCPUs (AMD EPYC)."]}